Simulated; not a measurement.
{"formula": "Cu7Ag", "space_group": "Fm-3m", "property": "phonon-limited electrical resistivity", "method": {"name": "Harmonic phonons and their coupling to the electrons by linear response in r²SCAN, without spin–orbit coupling, and then the Boltzmann equation, whose result our own script scales to the converged plasma energy", "program": "dft", "known_error": "In our tests it gave 0.35 to 1.6 times the measured resistivities of 37 compounds, and typically 0.85 times."}, "notes": ["The resistivity is the ordered model's. Scattering by disorder is left out, and can far outweigh the phonons', so the disordered alloy's may be many times higher.", "The mesh of phonons stands for a supercell 13 Å wide. The electrons' smearing of 0.4 eV, with which the phonons were calculated, can hide a weak charge-density wave.", "The wire is a square one along an edge of the cubic cell, whose walls scatter every electron diffusely. Wires in other directions may differ: in our two tests on cubic metals, they gave up to 7% more in NiAl, and about twice as much in ReO₃.", "In our tests on 20 superconductors, λ in r²SCAN was typically 1.5 times the value inferred from experiment."], "structure": {"cell": {"a": 7.315}, "sites": [["Cu", "4a", 0, 0, 0], ["Cu", "24d", 0, 0.25, 0.25], ["Ag", "4b", 0.5, 0.5, 0.5]], "relaxed_in": "r²SCAN", "starting_structure": "an ordered model of a disordered alloy, made by putting other elements into a structure from the Materials Project or the Crystallography Open Database and relaxing it with the learned potential PET-OMat"}, "values": {"resistivity_300K_microohm_cm": 2.2, "resistivity_rise_300K_percent_per_K": 0.36, "resistivity_77K_microohm_cm": 0.34, "resistivity_of_8nm_wire_along_best_of_three_axes_300K_microohm_cm": 11, "current_weighted_mean_free_path_300K_nm": 35, "drude_lifetime_300K_fs": 30, "electronic_thermal_conductivity_by_wiedemann_franz_300K_W_per_m_K": 340, "plasma_energy_eV": 8.7, "root_mean_square_fermi_speed_1e6_m_per_s": 1.12, "states_of_both_spins_at_fermi_level_per_eV_per_atom": 0.28, "electron_phonon_coupling_lambda": 0.14, "transport_electron_phonon_coupling": 0.15, "phonon_energy_below_which_half_of_the_transport_coupling_lies_meV": 16, "phonon_energy_below_which_half_of_the_resistivity_at_77K_lies_meV": 15}, "ground_state": {"method": "r²SCAN", "program": "dft", "energy_above_hull_meV_per_atom": 71, "magnetic_order": "none"}, "notes_on_the_results": {"notes": ["In μΩ cm, the resistivity is 1207 times the transport coupling, λ_tr, over the square of the plasma energy in eV, times 0.96 for how fully 300 K excites the phonons, and times 0.97 for the rest: the current favours the states that scatter least, and the bands change within kT of the Fermi level. The rise with temperature and the value at 77 K are by Ziman's formula, which at 77 K lay 10 to 80% above the full Boltzmann equation in our tests.", "The mean free path isn't scaled to the converged plasma energy, and its convergence with the mesh for the Fermi surface wasn't checked. With an eighth of the points on the mesh for the Fermi surface, the resistivity comes out 4% higher, and the wire's differs by 17%. The full mesh's density of states is within 3% of the converged one. The phonons' own mesh wasn't refined. The phonons were calculated directly at only some of the wavevectors that would double the primitive cell, so an instability there could be missed. They are only interpolated at q = (0.5, 0.5, 0.5) in the reciprocal axes of the cell that is given.", "The remaining notes are on the crystal's structure and ground state.", "Another structure of this formula, one from OQMD in space group Pmmm, lies 20 meV per atom below the crystal."]}, "run_times": {"this_property": ["r²SCAN single point, 2 runs (8 atoms): 4 s (5×5×5 k-mesh) and 5 s (1,024 k-points) on 4 vCPUs.", "r²SCAN relaxation (8 atoms, 7×7×7 k-mesh, 2 steps): 8 s on 4 vCPUs (Intel Xeon Platinum 8488C).", "r²SCAN DFPT electron–phonon coupling with its ground state, Boltzmann resistivity and Eliashberg equations (8 atoms, 432 k-points, 16-point q-mesh, 8,192-point fine k- and q-mesh): 39 min on 60 vCPUs (AMD EPYC).", "Together these used 39 vCPU-hours."]}}